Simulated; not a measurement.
{"subject": "Diffusion of Ar along the coincidence interface of Ir(111) with O-terminated α-quartz SiO2(0001)", "series": ["Solutes and the host's own atoms diffusing along the coincidence interface of Ir(111) with O-terminated α-quartz SiO2(0001), in which the moving element changes", "Diffusion of Ar along interfaces of Ir (fcc), in which the liner or cap changes"], "method": "Plane-wave PAW r²SCAN, at a cutoff of 570 eV, with no spin–orbit coupling, zero-point energy, tunnelling or entropy. The periodic cell has 146 sites and one defect, 9.8 Å from its images. Its size is fixed, as are the atoms at its second interface, 12.7 Å away through the Ir and 11.2 Å on the other side. The perfect crystal's cell has 108 sites, and meshes that are about as dense. A learned potential proposed the defect's forms and the hops between them, some of several atoms at once, from 4.5 Å into the Ir, where heights are negative, to 1.0 Å beyond the interface. The guest wasn't tried on the sites of the SiO2 or inside that, where it may lie lower. An optimiser of ours then relaxed on r²SCAN's forces the forms that might be lowest, and the forms and saddles of the lowest routes, aiming at 0.03 eV/Å, on 6 k-points and with a Gaussian smearing of 0.25 eV. Those runs had no spin. It passed by those of the host's hops that the potential, corrected by the case's DFT results, put about 0.3 eV or more under their route's top. For some lesser hop it found only a path that stays under the route's top, and no saddle. Hops in which atoms pass from site to site in a ring round the cell were left out. Each relaxed hop was traced from end to end, in steps that move no atom by more than about 1 Å, so a short one may have no points but its ends and its top. No frequencies were calculated. Each energy is a single point on 31 k-points, with a search for lower electronic states, extrapolated from a smearing of 0.15 eV. There the program solves a few k-points and interpolates to the rest, and the search's trials take a coarser mesh. The other methods are such single points on r²SCAN's deciding structures, on 31 k-points, scaled to their own volume of Ir: PBEsol (510 eV, lengths × 0.9959) and RPBE (510 eV, lengths × 1.011). Lengths, charges and moments are r²SCAN's. A route is a chain of hops that carries Ar on without end, at least partly along the named direction, and its migration barrier is its highest point over that defect's lowest form. A guest and its vacancy or extra atom travel together, within about half the cell's width, so routes on which they part are left out. Each activation energy counts from the lowest state in its own cell, so where the interface binds the mover it can have a higher one than the crystal and still carry more. An activation energy adds the cost of forming that defect from the lowest state of Ar in the same cell, with the host's atoms taken from or given to the perfect crystal.", "known_errors": "In random cases without a gap, a second search, twice as hard and on another potential, changed the easiest direction's value by 0.03 eV on average (2% of the mean value), and by over 0.1 eV in 4 of 32, and the other direction's by 0.02 eV on average (1% of the mean value), and by over 0.1 eV in 3 of 32. In tests, mostly of metals' grain boundaries, a new search in a cell of about twice the area changed the easiest direction's value by 0.15 eV on average (8% of the mean value), and by over 0.1 eV in 7 of 12, and the other direction's by 0.13 eV on average (6% of the mean value), and by over 0.1 eV in 3 of 11. One ordered boundary or interface at 0 K isn't a real one, which is more disordered and has many routes.", "lab_check": "This sort missed its lab check, of activation energies along wires' interfaces. Differences between liners or caps were off by 0.39 eV, or 128% of their measured size. Real liners and caps are often amorphous, and ours are crystals.", "clean_interface": {"method": "r²SCAN", "surface_cells_of_wire_and_partner": [13, 4], "angle_between_their_shortest_lattice_vectors_deg": 13.9, "wire_strain_percent": 0, "partner_principal_strains_percent": [-0.4, -0.4], "wire_thickness_A": 12.7, "partner_thickness_A": 11.1, "wire_atoms_in_a_full_layer": 13, "wire_atoms_added_at_the_interface": 0, "wires_outer_layers": [{"atoms": 13, "spacing_from_the_partners_first_layer_A": 1.86}], "pairs_across_the_interface": {"Ir-O": {"shortest_A": 1.94, "within_2.48_A": {"pairs_per_nm2": 14.4, "mean_A": 2.1}}, "Ir-Si": {"shortest_A": 3.01, "within_3.02_A": {"pairs_per_nm2": 1.2, "mean_A": 3.01}}}, "work_of_parting_one_layer_within_the_wire_J_m2": 5.17, "partner": "Every layer of it has distorted, by 0.25 to 0.74 Å.", "found_by": "learned potentials' searches over translations and the number of the wire's atoms, with the lowest forms relaxed in r²SCAN. The orientation and termination were chosen, and the interface was kept sharp."}, "doubts": ["Some of these results are doubtful; see the notes after them."], "in_the_perfect_crystal": [{"defect": "Ar on a site", "searched": {"PET-MAD": {"starts": 5, "forms": 1}, "r²SCAN": {"forms": 1}}, "forms": [{"form": "A", "Ar": {"neighbours_A": {"Ir": [2.8, 2.8, 2.8, 2.8, 2.8, 2.8, 2.8, 2.8, 2.8, 2.8, 2.8, 2.8]}, "next_atom_beyond_those_A": 3.81, "Voronoi_volume_A3": 15.5, "from_the_nearest_Ir_site_A": 0.0, "Bader_charge_e": -0.08}, "over_the_lowest_form_eV": {"r²SCAN": 0.0}}], "lowest_form_over_the_lowest_state_of_Ar_here_eV": {"r²SCAN": 0.14, "PBEsol": 0.0, "RPBE": 0.05}}, {"defect": "Ar in place of Ir, with one Ir vacancy", "searched": {"PET-MAD": {"starts": 20, "forms": 5, "paths": 8}, "r²SCAN": {"forms": 2, "paths": 1}}, "forms": [{"form": "A", "Ar": {"neighbours_A": {"Ir": [2.49, 2.49, 2.49, 2.49]}, "next_atom_beyond_those_A": 3.08, "Voronoi_volume_A3": 18.5, "from_the_nearest_Ir_site_A": 1.36, "Bader_charge_e": -0.04}, "emptiest_Ir_site_before_it_was_emptied": {"neighbours_A": {"Ir": [2.72, 2.72, 2.72, 2.72, 2.72, 2.72, 2.72, 2.72, 2.72, 2.72, 2.72, 2.72]}, "next_atom_beyond_those_A": 3.84, "Voronoi_volume_A3": 14.2}, "nearest_atom_to_that_site_now_A": 1.36, "Ar_to_that_A": 1.36, "over_the_lowest_form_eV": {"r²SCAN": 0.0}}, {"form": "B", "Ar": {"neighbours_A": {"Ir": [2.77, 2.77, 2.78, 2.78, 2.78, 2.8, 2.8, 2.82, 2.82, 2.83, 2.85, 2.85]}, "next_atom_beyond_those_A": 3.75, "Voronoi_volume_A3": 15.6, "from_the_nearest_Ir_site_A": 0.08, "Bader_charge_e": -0.07}, "emptiest_Ir_site_before_it_was_emptied": {"neighbours_A": {"Ir": [2.72, 2.72, 2.72, 2.72, 2.72, 2.72, 2.72, 2.72, 2.72, 2.72, 2.72, 2.72]}, "next_atom_beyond_those_A": 3.84, "Voronoi_volume_A3": 14.2}, "nearest_atom_to_that_site_now_A": 2.59, "Ar_to_that_A": 4.63, "over_the_lowest_form_eV": {"r²SCAN": 1.69}}], "lowest_form_over_the_lowest_state_of_Ar_here_eV": {"r²SCAN": 0.0, "PBEsol": 0.19, "RPBE": 0.0}, "main_hops": [{"hop": 1, "between_forms": ["A", "B"], "atoms_that_move_A": [["Ir", 2.56], ["Ar", 1.29]], "Ar_at_the_top": {"neighbours_A": {"Ir": [2.5, 2.51, 2.67, 2.72, 2.86, 2.89, 2.95, 3.01, 3.02]}, "next_atom_beyond_those_A": 3.14, "Voronoi_volume_A3": 16.6, "Bader_charge_e": -0.06}, "top_over_its_two_ends_eV": {"r²SCAN": [3.17, 1.48]}, "top_over_the_lowest_form_eV": {"r²SCAN": 3.17}}], "lowest_route_in_any_direction": {"hops_in_a_repeat": 4, "repeat_A": 2.72, "highest_hop": 1, "migration_barrier_eV": {"r²SCAN": 3.17, "PBEsol": 3.27, "RPBE": 2.95}}}, {"defect": "Ar as an interstitial, or on a site beside an interstitial Ir atom", "not_calculated": "The learned potential put this defect's forms, and any routes that it found, over 1 eV above another's."}], "at_the_interface": [{"defect": "Ar on a site", "searched": {"PET-MAD": {"starts": 42, "forms": 20}, "r²SCAN": {"forms": 1}}, "forms": [{"form": "A", "Ar": {"height_A": 0.44, "neighbours_A": {"O": [2.77, 2.83, 2.84, 2.85, 2.86, 2.89, 2.91, 3.13], "Si": [2.91, 3.04, 3.33], "Ir": [3.03, 3.06, 3.06, 3.12, 3.17, 3.23]}, "next_atom_beyond_those_A": 3.76, "Voronoi_volume_A3": 18.4, "from_the_nearest_Ir_site_A": 1.43, "Bader_charge_e": -0.02}, "host_atoms_well_off_their_sites": 5, "over_the_lowest_form_eV": {"r²SCAN": 0.0}}]}, {"defect": "Ar in place of Ir, with one Ir vacancy", "searched": {"PET-MAD": {"starts": 292, "forms": 181, "paths": 332}, "r²SCAN": {"forms": 32, "paths": 9, "further_tops_looked_at": 23}}, "forms": [{"form": "A", "Ar": {"height_A": 0.02, "neighbours_A": {"Ir": [2.64, 2.77, 3.3, 3.33], "O": [2.74, 2.74, 2.77, 2.87, 2.91, 3.12, 3.27], "Si": [3.05, 3.21]}, "next_atom_beyond_those_A": 3.43, "Voronoi_volume_A3": 19.3, "from_the_nearest_Ir_site_A": 1.24, "Bader_charge_e": 0.01}, "emptiest_Ir_site_before_it_was_emptied": {"height_A": -1.0, "neighbours_A": {"O": [2.06]}, "next_atom_beyond_those_A": 2.62, "Voronoi_volume_A3": 13.9}, "nearest_atom_to_that_site_now_A": 2.02, "Ar_to_that_A": 2.21, "over_the_lowest_form_eV": {"r²SCAN": 0.0}}, {"form": "B", "Ar": {"height_A": 0.53, "neighbours_A": {"O": [2.64, 2.67, 2.67, 2.76, 2.83, 2.88], "Si": [2.7, 3.28], "Ir": [2.86, 2.97, 3.06, 3.18]}, "next_atom_beyond_those_A": 3.32, "Voronoi_volume_A3": 18.6, "from_the_nearest_Ir_site_A": 1.53, "Bader_charge_e": -0.01}, "emptiest_Ir_site_before_it_was_emptied": {"height_A": -0.97, "neighbours_A": {"O": [2.09]}, "next_atom_beyond_those_A": 2.63, "Voronoi_volume_A3": 14.1}, "nearest_atom_to_that_site_now_A": 2.03, "Ar_to_that_A": 3.5, "host_atoms_well_off_their_sites": 1, "over_the_lowest_form_eV": {"r²SCAN": 2.06}}, {"form": "C", "Ar": {"height_A": 0.23, "neighbours_A": {"Ir": [2.55, 2.64], "O": [2.58, 2.59, 2.6, 2.71], "Si": [2.59]}, "next_atom_beyond_those_A": 3.06, "Voronoi_volume_A3": 17.9, "from_the_nearest_Ir_site_A": 1.37, "Bader_charge_e": 0.0}, "emptiest_Ir_site_before_it_was_emptied": {"height_A": -0.96, "neighbours_A": {"O": [2.18]}, "next_atom_beyond_those_A": 2.65, "Voronoi_volume_A3": 14.3}, "nearest_atom_to_that_site_now_A": 2.17, "Ar_to_that_A": 3.5, "host_atoms_well_off_their_sites": 1, "over_the_lowest_form_eV": {"r²SCAN": 2.75}}], "lowest_form_over_the_lowest_state_of_Ar_here_eV": {"r²SCAN": 0.0, "PBEsol": 0.0, "RPBE": 0.0}, "main_hops": [{"hop": 1, "between_forms": ["C", "B"], "atoms_that_move_A": [["Ar", 3.7], ["O", 1.14], ["Si", 0.86], ["O", 0.85], ["O", 0.84]], "Ar_at_the_top": {"height_A": -0.94, "neighbours_A": {"Ir": [2.38, 2.59, 2.65], "O": [2.51, 2.54], "Si": [2.91]}, "next_atom_beyond_those_A": 3.2, "Voronoi_volume_A3": 19.8, "Bader_charge_e": 0.01, "moment_muB": 0.02}, "top_over_its_two_ends_eV": {"r²SCAN": [1.45, 2.14]}, "top_over_the_lowest_form_eV": {"r²SCAN": 4.2}}], "lowest_route_along_[-101]": {"hops_in_a_repeat": 14, "repeat_A": {"[-101]": 6.8, "[1-21]": 7.06}, "highest_hop": 1, "migration_barrier_eV": {"r²SCAN": 4.2, "PBEsol": 4.05, "RPBE": 3.96}}, "lowest_route_along_[1-21]": {"hops_in_a_repeat": 14, "repeat_A": {"[-101]": 6.8, "[1-21]": 7.06}, "highest_hop": 1, "migration_barrier_eV": {"r²SCAN": 4.2, "PBEsol": 4.05, "RPBE": 3.96}}}, {"defect": "Ar as an interstitial, or on a site beside an interstitial Ir atom", "searched": {"PET-MAD": {"starts": 310, "forms": 136, "paths": 272}, "r²SCAN": {"forms": 69, "paths": 12, "further_tops_looked_at": 8}}, "forms": [{"form": "A", "Ar": {"height_A": 1.36, "neighbours_A": {"Ir": [2.42], "O": [2.53, 2.68, 2.69, 2.74, 2.76, 2.82, 2.89, 3.03], "Si": [2.81, 2.89]}, "next_atom_beyond_those_A": 3.1, "Voronoi_volume_A3": 15.9, "from_the_nearest_Ir_site_A": 2.4, "Bader_charge_e": 0.04}, "host_atoms_well_off_their_sites": 2, "over_the_lowest_form_eV": {"r²SCAN": 0.0}}, {"form": "B", "Ar": {"height_A": 0.81, "neighbours_A": {"Ir": [2.45, 3.02, 3.04], "O": [2.48, 2.53, 2.61, 2.85], "Si": [2.84]}, "next_atom_beyond_those_A": 3.09, "Voronoi_volume_A3": 19.1, "from_the_nearest_Ir_site_A": 1.83, "Bader_charge_e": 0.03}, "Ir_atom_farthest_off_a_site": {"height_A": 0.96, "neighbours_A": {"O": [1.87, 1.97]}, "next_atom_beyond_those_A": 2.25, "Voronoi_volume_A3": 13.3, "from_the_nearest_Ir_site_A": 2.2}, "Ar_to_that_A": 3.56, "host_atoms_well_off_their_sites": 6, "over_the_lowest_form_eV": {"r²SCAN": 1.82}}, {"form": "C", "Ar": {"height_A": -0.83, "neighbours_A": {"Ir": [2.24, 2.33, 2.46, 2.68, 2.74], "O": [2.53]}, "next_atom_beyond_those_A": 2.88, "Voronoi_volume_A3": 15.6, "from_the_nearest_Ir_site_A": 1.18, "Bader_charge_e": -0.05}, "Ir_atom_farthest_off_a_site": {"height_A": 0.56, "neighbours_A": {"O": [1.95, 2.21], "Ar": [2.24], "Ir": [2.52, 2.54]}, "next_atom_beyond_those_A": 2.87, "Voronoi_volume_A3": 13.9, "from_the_nearest_Ir_site_A": 1.76}, "Ar_to_that_A": 2.24, "host_atoms_well_off_their_sites": 5, "over_the_lowest_form_eV": {"r²SCAN": 6.91}}], "main_hops": [{"hop": 1, "between_forms": ["one that isn't listed", "C"], "atoms_that_move_A": [["Ar", 4.37], ["Ir", 2.48], ["Ir", 1.51], ["O", 1.28], ["O", 1.22], ["Si", 0.85]], "Ar_at_the_top": {"height_A": -0.83, "neighbours_A": {"Ir": [2.24, 2.33, 2.46, 2.68, 2.74], "O": [2.53]}, "next_atom_beyond_those_A": 2.88, "Voronoi_volume_A3": 15.6, "Bader_charge_e": -0.05}, "top": "Its higher end, as no barrier was found between the two.", "top_over_the_lowest_form_eV": {"r²SCAN": 6.91}}, {"hop": 2, "between_forms": ["C", "B"], "atoms_that_move_A": [["Ar", 2.31], ["Ir", 2.09], ["Ir", 1.83], ["O", 1.65], ["O", 0.96]], "Ar_at_the_top": {"height_A": -0.83, "neighbours_A": {"Ir": [2.24, 2.33, 2.46, 2.68, 2.74], "O": [2.53]}, "next_atom_beyond_those_A": 2.88, "Voronoi_volume_A3": 15.6, "Bader_charge_e": -0.05}, "top": "Its higher end, as no barrier was found between the two.", "top_over_its_two_ends_eV": {"r²SCAN": [0.0, 5.09]}, "top_over_the_lowest_form_eV": {"r²SCAN": 6.91}}], "lowest_route_along_[-101]": {"hops_in_a_repeat": 11, "repeat_A": {"[-101]": 6.8, "[1-21]": 7.06}, "highest_hop": 2, "migration_barrier_eV": {"r²SCAN": 6.91, "PBEsol": 7.55, "RPBE": 6.89}}, "lowest_route_along_[1-21]": {"hops_in_a_repeat": 11, "repeat_A": {"[-101]": 6.8, "[1-21]": 7.06}, "highest_hop": 2, "migration_barrier_eV": {"r²SCAN": 6.91, "PBEsol": 7.55, "RPBE": 6.89}}}], "result": {"in the perfect crystal": {"carried_in_r²SCAN_by": "Ar in place of Ir, with one Ir vacancy", "activation_energy_eV": {"r²SCAN": 3.17, "PBEsol": 3.46, "RPBE": 2.95}}, "along [-101]": {"carried_in_r²SCAN_by": "Ar in place of Ir, with one Ir vacancy", "activation_energy_eV": {"r²SCAN": 4.2, "PBEsol": 4.05, "RPBE": 3.96}}, "along [1-21]": {"carried_in_r²SCAN_by": "Ar in place of Ir, with one Ir vacancy", "activation_energy_eV": {"r²SCAN": 4.2, "PBEsol": 4.05, "RPBE": 3.96}}, "segregation_energy_eV_negative_if_bound": {"r²SCAN": -6.65, "PBEsol": -6.34, "RPBE": -6.42}, "easiest_top_over_the_lowest_state_in_the_perfect_crystal_eV": {"r²SCAN": -2.45, "PBEsol": -2.29, "RPBE": -2.46}, "easiest_direction_less_the_perfect_crystal_eV": {"r²SCAN": 1.03, "PBEsol": 0.58, "RPBE": 1.01}, "agreement": "The methods agree on the sign. In r²SCAN, PBEsol and RPBE the activation energy is higher along the interface. They span 0.45 eV, or 44% of the largest.", "with_the_segregation_energy_counted": {"about": "That difference plus the segregation energy is the change in the activation energy of the flux of Ar, while it's dilute and in equilibrium with the perfect crystal. A strongly bound one soon fills its sites, and then gains less.", "easiest_direction_less_the_perfect_crystal_eV": {"r²SCAN": -5.62, "PBEsol": -5.76, "RPBE": -5.41}, "agreement": "The methods agree on the sign. In r²SCAN, PBEsol and RPBE that flux has a lower activation energy along the interface. They span 0.35 eV, or 6% of the largest."}, "log10_rates": {"about": "The common logarithm of (kT/h) exp(−E/kT), per second, with that activation energy as E. The prefactor is assumed, and entropies and correlation are left out, so it may be off by a few powers of ten.", "at_100_C": {"easiest direction": {"r²SCAN": -43.8, "PBEsol": -41.8, "RPBE": -40.6, "spread": 3.2}, "perfect crystal": {"r²SCAN": -29.9, "PBEsol": -33.8, "RPBE": -27.0, "spread": 6.8}}, "at_400_C": {"easiest direction": {"r²SCAN": -18.3, "PBEsol": -17.2, "RPBE": -16.5, "spread": 1.8}, "perfect crystal": {"r²SCAN": -10.6, "PBEsol": -12.8, "RPBE": -8.9, "spread": 3.9}}}}, "structures": {"of": "Ar in place of Ir, with one Ir vacancy, at the interface, relaxed in r²SCAN", "cell_A": [[9.5154, 2.3545, 0.0], [-6.7967, 7.0634, 0.0], [0.8996, 0.0481, 23.8872]], "interface_at_z_A": 11.94, "symbols": "Si Si Si Si O O O O O O O O Ir Ir Ir Ir Ir Ir Ir Ir Ir Ir Ir Ir Ir O O O O O O O O Si Si Si Si O O O O O O O O Si Si Si Si O O O O O O O O Si Si Si Si O O O O O O O O Si Si Si Si O O O O O O O O Ir Ir Ir Ir Ir Ir Ir Ir Ir Ir Ir Ir Ir Ir Ir Ir Ir Ir Ir Ir Ir Ir Ir Ir Ir Ir Ir Ir Ir Ir Ir Ir Ir Ir Ir Ir Ir Ir Ir Ir Ir Ir Ir Ir Ir Ir Ir Ir Ir Ir Ir Ir Ir Ir Ir Ir Ir Ir Ir Ir Ir Ir Ir Ar", "lowest_form_A": [[6.92, 3.02, 21.11], [3.66, 5.94, 20.97], [1.98, 1.24, 21.06], [-1.11, 5.53, 21.12], [6.95, 1.86, 22.28], [3.87, 4.54, 21.79], [-5.1, 6.9, 21.82], [-1.07, 4.18, 21.99], [-1.36, 6.79, 22.16], [1.69, 2.42, 22.22], [2.85, 6.95, 21.95], [6.92, 4.42, 21.89], [-5.23, 6.78, 23.82], [-0.68, 2.0, 0.01], [-2.09, 4.31, 0.05], [-2.53, 6.75, 23.87], [1.99, 2.03, 0.01], [0.62, 4.4, 0.06], [-0.79, 6.67, 0.04], [4.71, 2.02, 0.02], [4.2, 4.46, 23.78], [2.86, 6.81, 23.87], [7.37, 2.01, 0.01], [6.94, 4.45, 23.86], [4.71, 6.74, 0.04], [-2.04, 7.7, 12.94], [1.91, 5.04, 12.94], [0.48, -0.15, 12.45], [6.0, 5.26, 12.76], [0.65, 7.36, 12.96], [3.53, 2.94, 12.92], [5.51, 7.81, 12.89], [-0.62, 2.29, 12.56], [0.99, 6.03, 13.82], [4.37, 1.92, 13.86], [5.66, 6.5, 13.83], [-0.12, 0.99, 13.49], [5.63, 2.73, 14.47], [1.81, 6.43, 15.15], [1.08, 1.57, 14.38], [-2.78, 4.57, 14.94], [-0.35, 5.22, 14.26], [3.56, 1.4, 15.15], [4.34, 6.0, 14.59], [8.24, 2.83, 14.49], [6.91, 2.83, 15.43], [3.22, 5.91, 15.75], [2.04, 1.21, 15.62], [-1.35, 5.06, 15.51], [6.88, 1.59, 16.46], [3.05, 4.41, 16.31], [-5.01, 6.76, 16.1], [-0.96, 3.85, 16.52], [-1.35, 6.42, 16.38], [1.76, 2.19, 16.87], [3.6, 6.86, 16.99], [6.84, 4.21, 16.28], [-0.57, 7.47, 17.34], [2.44, 3.51, 17.51], [4.02, 8.34, 17.43], [7.56, 5.22, 17.32], [-1.64, 8.02, 18.42], [1.29, 4.28, 18.34], [2.77, 9.12, 18.09], [6.44, 6.02, 18.18], [0.68, 6.79, 18.11], [3.65, 3.1, 18.5], [-4.33, 5.92, 18.54], [-1.06, 2.06, 18.36], [1.25, 5.69, 19.12], [4.47, 2.05, 19.4], [-3.51, 4.75, 19.3], [9.21, 3.24, 19.12], [5.64, 2.85, 20.16], [2.78, 5.91, 19.61], [1.01, 1.49, 19.81], [-2.22, 5.45, 19.96], [0.33, 5.7, 20.44], [3.49, 1.37, 20.5], [5.12, 6.46, 20.49], [8.24, 2.67, 20.27], [-4.82, 5.98, 2.14], [0.62, 1.25, 2.19], [-0.74, 3.61, 2.21], [-2.12, 5.94, 2.21], [3.33, 1.27, 2.14], [1.99, 3.62, 2.19], [0.62, 5.97, 2.13], [-0.75, 8.32, 2.24], [4.67, 3.62, 2.12], [3.32, 5.96, 2.15], [1.98, 8.33, 2.12], [7.41, 3.62, 2.12], [6.03, 5.95, 2.18], [-3.48, 5.19, 4.4], [-4.85, 7.52, 4.38], [0.59, 2.81, 4.41], [-0.76, 5.19, 4.4], [-2.12, 7.54, 4.42], [3.31, 2.82, 4.39], [1.98, 5.19, 4.41], [0.6, 7.54, 4.38], [6.03, 2.82, 4.4], [4.69, 5.17, 4.4], [3.32, 7.53, 4.4], [8.75, 2.83, 4.37], [-2.12, 2.83, 4.36], [-2.13, 4.39, 6.63], [-3.49, 6.76, 6.64], [1.96, 2.06, 6.62], [0.59, 4.4, 6.6], [-0.77, 6.76, 6.6], [4.67, 2.06, 6.63], [3.32, 4.41, 6.61], [1.94, 6.75, 6.61], [7.38, 2.06, 6.64], [6.02, 4.41, 6.62], [4.66, 6.76, 6.63], [-6.22, 6.76, 6.6], [-0.76, 2.05, 6.62], [-0.8, 3.6, 8.82], [-2.15, 6.0, 8.83], [3.3, 1.3, 8.89], [1.94, 3.63, 8.86], [0.59, 5.98, 8.81], [-0.79, 8.36, 8.89], [4.67, 3.62, 8.88], [3.3, 5.99, 8.89], [1.88, 8.37, 8.86], [7.37, 3.63, 8.79], [6.04, 5.97, 8.86], [-4.9, 6.0, 8.79], [0.55, 1.26, 8.81], [0.56, 2.85, 10.96], [-0.81, 5.2, 10.94], [-2.18, 7.56, 11.0], [3.29, 2.85, 11.0], [1.97, 5.18, 10.99], [0.54, 7.42, 10.99], [4.66, 5.3, 10.99], [3.22, 7.63, 10.97], [-2.14, 3.01, 11.17], [-3.57, 5.29, 10.97], [1.82, 0.52, 10.96], [6.82, 2.76, 11.96]], "top_of_the_easiest_route_A": [[6.92, 3.02, 21.11], [3.66, 5.94, 20.97], [1.98, 1.24, 21.06], [-1.11, 5.53, 21.12], [6.95, 1.86, 22.28], [3.87, 4.54, 21.79], [-5.1, 6.9, 21.82], [-1.07, 4.18, 21.99], [-1.36, 6.79, 22.16], [1.69, 2.42, 22.22], [2.85, 6.95, 21.95], [6.92, 4.42, 21.89], [-5.23, 6.78, 23.82], [-0.68, 2.0, 0.01], [-2.09, 4.31, 0.05], [-2.53, 6.75, 23.87], [1.99, 2.03, 0.01], [0.62, 4.4, 0.06], [-0.79, 6.67, 0.04], [4.71, 2.02, 0.02], [4.2, 4.46, 23.78], [2.86, 6.81, 23.87], [7.37, 2.01, 0.01], [6.94, 4.45, 23.86], [4.71, 6.74, 0.04], [-2.11, 7.6, 12.97], [1.87, 5.07, 12.92], [0.53, 0.3, 12.69], [6.44, 5.44, 13.32], [0.75, 7.48, 13.0], [3.5, 2.88, 12.95], [4.37, 7.27, 12.83], [-0.26, 2.76, 13.01], [1.0, 6.1, 13.83], [4.44, 1.9, 13.84], [5.44, 6.6, 13.88], [0.04, 1.35, 13.84], [5.8, 2.7, 14.22], [1.88, 6.42, 15.14], [1.26, 1.75, 14.76], [-3.04, 5.3, 14.59], [-0.4, 5.42, 14.26], [3.77, 1.48, 15.26], [4.54, 5.88, 15.0], [8.34, 3.12, 14.71], [6.89, 2.86, 15.42], [3.22, 5.94, 15.9], [2.3, 1.24, 15.87], [-1.6, 5.25, 15.34], [6.86, 1.52, 16.31], [3.0, 4.44, 16.46], [-4.81, 6.77, 16.24], [-1.43, 3.85, 16.14], [-1.44, 6.41, 16.46], [2.03, 2.12, 17.19], [3.47, 6.97, 17.1], [6.59, 4.08, 16.44], [-0.63, 7.52, 17.31], [2.46, 3.58, 17.71], [4.0, 8.42, 17.52], [7.38, 5.25, 17.24], [-1.72, 8.2, 18.31], [1.2, 4.34, 18.39], [2.76, 9.31, 18.02], [6.34, 6.07, 18.18], [0.6, 6.88, 18.16], [3.65, 3.34, 18.76], [-4.43, 5.96, 18.7], [-1.02, 2.26, 18.23], [1.22, 5.77, 19.15], [4.44, 2.11, 19.42], [-3.54, 4.77, 19.34], [9.18, 3.42, 19.06], [5.62, 2.8, 20.25], [2.75, 5.97, 19.62], [0.96, 1.59, 19.86], [-2.2, 5.44, 19.95], [0.34, 5.76, 20.49], [3.47, 1.32, 20.46], [5.14, 6.44, 20.54], [8.19, 2.8, 20.16], [-4.82, 5.97, 2.13], [0.63, 1.23, 2.19], [-0.73, 3.59, 2.2], [-2.11, 5.94, 2.21], [3.34, 1.25, 2.14], [2.01, 3.61, 2.19], [0.63, 5.97, 2.13], [-0.74, 8.3, 2.23], [4.69, 3.61, 2.12], [3.33, 5.96, 2.15], [1.99, 8.32, 2.12], [7.43, 3.6, 2.12], [6.04, 5.94, 2.17], [-3.47, 5.17, 4.38], [-4.82, 7.51, 4.37], [0.63, 2.8, 4.4], [-0.75, 5.16, 4.38], [-2.1, 7.53, 4.42], [3.34, 2.8, 4.38], [1.98, 5.16, 4.39], [0.62, 7.51, 4.41], [6.05, 2.8, 4.39], [4.68, 5.15, 4.38], [3.34, 7.5, 4.39], [8.78, 2.8, 4.38], [-2.1, 2.8, 4.36], [-2.1, 4.37, 6.59], [-3.46, 6.73, 6.63], [1.98, 2.02, 6.63], [0.62, 4.38, 6.6], [-0.74, 6.74, 6.61], [4.69, 2.02, 6.62], [3.34, 4.37, 6.63], [1.97, 6.73, 6.61], [7.4, 2.03, 6.62], [6.05, 4.36, 6.58], [4.68, 6.74, 6.58], [-6.19, 6.73, 6.59], [-0.74, 2.02, 6.63], [-0.77, 3.6, 8.79], [-2.12, 5.93, 8.85], [3.35, 1.21, 8.91], [1.99, 3.58, 8.88], [0.65, 5.94, 8.82], [-0.74, 8.26, 8.88], [4.7, 3.59, 8.85], [3.33, 5.93, 8.86], [1.99, 8.28, 8.86], [7.41, 3.59, 8.85], [6.05, 5.94, 8.66], [-4.82, 5.94, 8.82], [0.62, 1.25, 8.79], [0.48, 2.84, 11.0], [-0.71, 5.18, 10.91], [-2.09, 7.5, 11.03], [3.38, 2.85, 11.01], [1.97, 5.14, 10.99], [0.65, 7.49, 11.04], [6.1, 2.82, 10.97], [3.41, 7.5, 11.02], [8.84, 2.73, 10.97], [-1.92, 2.32, 11.94], [1.95, 0.51, 10.99], [-3.81, 3.82, 11.0]]}, "notes_on_the_results": {"doubts": ["For Ar on a site, at the interface: in its lowest form the two sides have sheared by 0.4 Å, which one defect couldn't do to a wide interface, so its energy depends on the cell's coverage.", "For Ar in place of Ir, with one Ir vacancy, at the interface: in this narrow cell it can travel through its periodic image, by a closed row of displaced atoms or by leaving a part of itself behind, which is no lone defect's route. Such forms, and the hops whose proposed paths do so, were set aside. ", "For Ar in place of Ir, with one Ir vacancy, at the interface: its highest hop along [-101] moves 5 atoms at once, by 7.4 Å in all, in a cell only 9.8 Å wide, so its barrier may depend on that width.", "For Ar in place of Ir, with one Ir vacancy, at the interface: its highest hop along [1-21] moves 5 atoms at once, by 7.4 Å in all, in a cell only 9.8 Å wide, so its barrier may depend on that width.", "For Ar as an interstitial, or on a site beside an interstitial Ir atom, at the interface: the host can rebuild around it into a structure that is 1.06 eV lower in r²SCAN, at the relaxations' settings. That was set aside, so its forms here are only metastable, and a route through rebuilt ones might have a lower top.", "For Ar as an interstitial, or on a site beside an interstitial Ir atom, at the interface: it probably lies lower just beyond the searched zone, so it may not stay at the interface.", "For Ar as an interstitial, or on a site beside an interstitial Ir atom, at the interface: its highest hop along [-101] moves 5 atoms at once, by 8.8 Å in all, in a cell only 9.8 Å wide, so its barrier may depend on that width.", "For Ar as an interstitial, or on a site beside an interstitial Ir atom, at the interface: its highest hop along [1-21] moves 5 atoms at once, by 8.8 Å in all, in a cell only 9.8 Å wide, so its barrier may depend on that width."]}, "run_times": ["search for forms and paths on the learned potential PET-MAD, 56 runs (107 to 147 atoms): 2 to 5,293 s each on 8 vCPUs (AMD EPYC, AMD EPYC 9755, Intel Xeon).", "search for forms and paths on the learned potential PET-MAD, 5 runs (145 to 147 atoms): 55 to 9,716 s each on 16 vCPUs (AMD EPYC, AMD EPYC 9755, Intel Xeon).", "force constants on the learned potential PET-MAD, from which DFT's optimiser starts, 43 runs (145 to 147 atoms): 47 to 512 s each on 8 vCPUs (AMD EPYC, AMD EPYC 9755, Intel Xeon).", "r²SCAN relaxations of forms, paths and saddles in the DFT code, 57 runs (145 to 147 atoms): 16 to 733 s each on one H100.", "r²SCAN single point, with a search for lower electronic states, in the DFT code, 12 runs (107 to 147 atoms): 42 to 79 s each on one H100.", "PBEsol stresses of the perfect crystal, for its lattice, in the DFT code (1 atoms): 5 s on 16 vCPUs (AMD EPYC).", "PBEsol single point, with a search for lower electronic states, in the DFT code, 8 runs (107 to 147 atoms): 23 to 28 s each on one H100.", "RPBE stresses of the perfect crystal, for its lattice, in the DFT code (1 atoms): 5 s on 16 vCPUs (AMD EPYC).", "RPBE single point, with a search for lower electronic states, in the DFT code, 8 runs (107 to 147 atoms): 25 to 41 s each on one H100.", "r²SCAN single point, with a search for lower electronic states, in the DFT code, 2 runs (108 to 146 atoms): 48 to 49 s each on one H200.", "PBEsol single point, with a search for lower electronic states, in the DFT code, 2 runs (108 to 146 atoms): 22 s each on one H200.", "RPBE single point, with a search for lower electronic states, in the DFT code, 2 runs (108 to 146 atoms): 22 to 29 s each on one H200.", "r²SCAN relaxations of forms, paths and saddles in the DFT code, 4 runs (107 to 108 atoms): 399 to 800 s each on 8 vCPUs (AMD EPYC 9755)."]}